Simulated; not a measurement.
{"material": "amorphous Sn₀.₆Zn₀.₄O₁.₆ on Si", "family": "amorphous insulators on silicon, germanium and other cubic channels", "design": {"channel": "Si", "host": "Sn", "guest": "Zn", "share": 0.4, "nitrogen": 0}, "what": "one periodic stack of amorphous Sn₀.₆Zn₀.₄O₁.₆ and Si(001), with two interfaces", "formula": "Sn30Zn20O96Si88", "method": "A stack is periodic, with two abrupt interfaces on Si(001), and has no native oxide, interlayer, hydrogen or fixed charge. The insulator has just enough extra anions to take the electrons of the faces' cut bonds. The insulator was melted and quenched between the faces by the learned potential PET-MAD, with every mass set to 25 u, under restraints that keep the channel whole, its back bonds free of anions, the anions apart and the film unpolarised. Then r²SCAN relaxed it for up to about eight steps at one k-point, with the channel's inner planes held, and lined up the two sides by the potentials at their atoms. The insulator's edges are medians over 6 cells of the glass alone, which PET-MAD quenched and r²SCAN relaxed. They are from PBE0 with 1/ε∞ of exact exchange, in one snapshot of PET-MAD's zero-point and 300 K vibrations. The channel's edges are HSE06's at r²SCAN's lattice, with the valence edge raised as spin–orbit coupling raises r²SCAN's. The code is our DFT code, but for the channel's lattice and spin–orbit shift and the glass's ε∞, which are VASP's.", "check_against_measurements": {"summary": "This method failed its check, against internal photoemission from one group on 12 channels and photoemission from seven groups on silicon. Between channels, a change in the insulator's conduction edge over the channel's valence edge was 0.68 eV off (root mean square), where 0.5 was allowed and predicting no change gives 0.70. A change of insulator was 0.69 eV off for electrons, against 0.64, and 0.87 for holes, against 0.92. Without silica, both were about twice as far off as predicting no change. Against internal photoemission, the conduction edges of insulators other than silica lay 0.5 eV too low on silicon, on average, and 0.5 eV too high on germanium. Barriers for holes were 0.7 eV too high on average, and Al₂O₃'s and HfO₂'s on silicon 0.9 to 2.3 eV too high. Nine of the alloy channels weren't compared, SiGe among them. The channel's gap, which the barrier for electrons subtracts, is unchecked, as are the density, the permittivity and the bonds.", "properties": {}}, "caveats": ["The potential feels no long-range field, and it sets where the ions near the interface end up, and so the interface's dipole. Melting eight pairs again in r²SCAN moved their mean barriers by up to 0.7 eV, and the standard errors leave that out.", "A stack has a gap if r²SCAN gives it over 0.3 eV at its one k-point. The others are averaged in, and the mean is unsound if they are the majority.", "By our own rule, a cell is partly crystallised if its cations' strongest Bragg peak is over half a perfect crystal's. Glassy ones have 0.15 to 0.4 of it, and some lie between.", "The hybrid's gaps of these glasses can miss those of real films by about 2 eV either way. Silica's is 9.9 eV against a measured 8.9 (Afanas'ev and Stesmans, 2000)."], "this_stack": {"electron_barrier_ev": null, "hole_barrier_ev": null, "r2scan_gap_at_one_k_point_ev": 0.142}, "mean_of_all_stacks": {"electron_barrier_ev": null, "hole_barrier_ev": null, "percent_with_a_gap": 0.0}, "partly_crystallised": false, "strongest_bragg_peak_of_the_cations": 0.238, "mean_atom_of_the_channel_faces": {"bonds_to_insulator_anions": 2.062, "bonds_to_insulator_cations": 0.0, "bonds_along_the_face": 0.0, "share_with_under_four_bonds": 0.0}, "largest_force_left_ev_angstrom": 0.289, "quench_ps": 14.7, "structure_from_learned_potential": {"lattice_angstrom": [[10.88, 0.0, 0.0], [0.0, 10.88, 0.0], [0.0, 0.0, 31.674]], "sites_fractional": [["Si", 0.0293, 0.0067, 0.4341], ["Si", 0.2147, 0.2382, 0.4332], ["Si", 0.9983, 0.522, 0.427], ["Si", 0.2131, 0.7259, 0.4282], ["Si", 0.5017, 0.0185, 0.4303], ["Si", 0.715, 0.2237, 0.4352], ["Si", 0.5123, 0.5056, 0.4212], ["Si", 0.6714, 0.7285, 0.4426], ["Si", 0.1118, 0.3748, 0.3868], ["Si", 0.3649, 0.1331, 0.3883], ["Si", 0.1212, 0.8736, 0.3842], ["Si", 0.3697, 0.6283, 0.3857], ["Si", 0.6254, 0.3618, 0.384], ["Si", 0.8721, 0.118, 0.394], ["Si", 0.6157, 0.8711, 0.3882], ["Si", 0.8618, 0.6328, 0.3845], ["Si", 0.9914, 0.2435, 0.3455], ["Si", 0.2504, 0.0004, 0.344], ["Si", 0.9943, 0.7484, 0.3426], ["Si", 0.2458, 0.4963, 0.3443], ["Si", 0.4944, 0.2452, 0.3427], ["Si", 0.75, 0.9966, 0.3467], ["Si", 0.4958, 0.7501, 0.343], ["Si", 0.7488, 0.4966, 0.3432], ["Si", 0.125, 0.125, 0.3005], ["Si", 0.375, 0.375, 0.3005], ["Si", 0.125, 0.625, 0.3005], ["Si", 0.375, 0.875, 0.3005], ["Si", 0.625, 0.125, 0.3005], ["Si", 0.875, 0.375, 0.3005], ["Si", 0.625, 0.625, 0.3005], ["Si", 0.875, 0.875, 0.3005], ["Si", 0.0, 0.0, 0.2576], ["Si", 0.25, 0.25, 0.2576], ["Si", 0.0, 0.5, 0.2576], ["Si", 0.25, 0.75, 0.2576], ["Si", 0.5, 0.0, 0.2576], ["Si", 0.75, 0.25, 0.2576], ["Si", 0.5, 0.5, 0.2576], ["Si", 0.75, 0.75, 0.2576], ["Si", 0.125, 0.375, 0.2147], ["Si", 0.375, 0.125, 0.2147], ["Si", 0.125, 0.875, 0.2147], ["Si", 0.375, 0.625, 0.2147], ["Si", 0.625, 0.375, 0.2147], ["Si", 0.875, 0.125, 0.2147], ["Si", 0.625, 0.875, 0.2147], ["Si", 0.875, 0.625, 0.2147], ["Si", 0.0, 0.25, 0.1717], ["Si", 0.25, 0.0, 0.1717], ["Si", 0.0, 0.75, 0.1717], ["Si", 0.25, 0.5, 0.1717], ["Si", 0.5, 0.25, 0.1717], ["Si", 0.75, 0.0, 0.1717], ["Si", 0.5, 0.75, 0.1717], ["Si", 0.75, 0.5, 0.1717], ["Si", 0.125, 0.125, 0.1288], ["Si", 0.375, 0.375, 0.1288], ["Si", 0.125, 0.625, 0.1288], ["Si", 0.375, 0.875, 0.1288], ["Si", 0.625, 0.125, 0.1288], ["Si", 0.875, 0.375, 0.1288], ["Si", 0.625, 0.625, 0.1288], ["Si", 0.875, 0.875, 0.1288], ["Si", 0.0025, 0.9986, 0.0838], ["Si", 0.2565, 0.249, 0.085], ["Si", 0.0021, 0.4996, 0.0861], ["Si", 0.2492, 0.752, 0.0843], ["Si", 0.5001, 0.0012, 0.0831], ["Si", 0.753, 0.2469, 0.0842], ["Si", 0.5041, 0.4968, 0.0872], ["Si", 0.7441, 0.7546, 0.0868], ["Si", 0.1332, 0.3797, 0.0436], ["Si", 0.3878, 0.1353, 0.0383], ["Si", 0.1318, 0.8783, 0.038], ["Si", 0.3795, 0.6217, 0.0459], ["Si", 0.6334, 0.3803, 0.0429], ["Si", 0.8764, 0.1225, 0.0394], ["Si", 0.62, 0.8702, 0.0397], ["Si", 0.8763, 0.6324, 0.0474], ["Si", 0.0269, 0.2396, 0.0014], ["Si", 0.2388, 0.0351, 0.996], ["Si", 0.9786, 0.7623, 0.0008], ["Si", 0.2794, 0.486, 0.9999], ["Si", 0.4988, 0.2887, 0.9934], ["Si", 0.7699, 0.9687, 0.9974], ["Si", 0.5124, 0.7158, 0.9973], ["Si", 0.7404, 0.5312, 0.0029], ["O", 0.5745, 0.2836, 0.8337], ["O", 0.7641, 0.431, 0.7673], ["O", 0.3786, 0.3787, 0.9874], ["Sn", 0.1774, 0.3774, 0.8565], ["Sn", 0.6489, 0.2585, 0.5382], ["O", 0.9411, 0.4803, 0.4708], ["O", 0.3333, 0.6607, 0.6189], ["O", 0.7416, 0.594, 0.5443], ["O", 0.2403, 0.2937, 0.4795], ["Zn", 0.3657, 0.0883, 0.6296], ["O", 0.1242, 0.4579, 0.6337], ["O", 0.5569, 0.7664, 0.4756], ["O", 0.6595, 0.0753, 0.5458], ["O", 0.4032, 0.1789, 0.8853], ["O", 0.7393, 0.7991, 0.7408], ["O", 0.4731, 0.1481, 0.6714], ["O", 0.8211, 0.2986, 0.8889], ["Sn", 0.5492, 0.3038, 0.653], ["Sn", 0.965, 0.185, 0.768], ["O", 0.5725, 0.492, 0.6309], ["Zn", 0.4775, 0.3427, 0.8899], ["Zn", 0.9996, 0.8311, 0.755], ["O", 0.8202, 0.4021, 0.642], ["O", 0.7962, 0.5783, 0.8367], ["O", 0.6691, 0.031, 0.7175], ["O", 0.7197, 0.586, 0.7084], ["Sn", 0.7314, 0.5104, 0.6004], ["O", 0.5827, 0.4949, 0.8993], ["Zn", 0.4773, 0.0601, 0.5276], ["Sn", 0.9772, 0.6049, 0.8421], ["Zn", 0.2202, 0.7386, 0.8243], ["Zn", 0.9594, 0.2073, 0.907], ["O", 0.4591, 0.0061, 0.5859], ["Zn", 0.0592, 0.0813, 0.6058], ["O", 0.7643, 0.1693, 0.7879], ["Zn", 0.1949, 0.0451, 0.7941], ["Zn", 0.1001, 0.7811, 0.9171], ["O", 0.6285, 0.6231, 0.9895], ["O", 0.1454, 0.5513, 0.8136], ["O", 0.436, 0.9819, 0.4748], ["O", 0.7051, 0.77, 0.9025], ["O", 0.9497, 0.658, 0.7771], ["O", 0.7686, 0.6723, 0.6281], ["Zn", 0.4755, 0.809, 0.8143], ["Zn", 0.3886, 0.8198, 0.5014], ["Sn", 0.6569, 0.7493, 0.5303], ["O", 0.4259, 0.4528, 0.4574], ["Sn", 0.6395, 0.638, 0.8664], ["O", 0.6029, 0.6618, 0.8003], ["O", 0.6359, 0.5847, 0.4337], ["O", 0.004, 0.0311, 0.6619], ["O", 0.8094, 0.4898, 0.9599], ["Sn", 0.1688, 0.0065, 0.6917], ["O", 0.2409, 0.5518, 0.9564], ["O", 0.75, 0.1282, 0.6327], ["Sn", 0.0737, 0.4201, 0.5703], ["Zn", 0.3415, 0.3176, 0.7675], ["O", 0.3333, 0.4528, 0.8808], ["O", 0.6504, 0.3167, 0.705], ["O", 0.7777, 0.3597, 0.5645], ["Zn", 0.8585, 0.2541, 0.6081], ["Zn", 0.7092, 0.3798, 0.9245], ["O", 0.4669, 0.7076, 0.8656], ["O", 0.0248, 0.2448, 0.5903], ["O", 0.2039, 0.6071, 0.7159], ["O", 0.2094, 0.1598, 0.6502], ["O", 0.0124, 0.3561, 0.7879], ["O", 0.2094, 0.3588, 0.7279], ["O", 0.3208, 0.0066, 0.8354], ["Sn", 0.7636, 0.6269, 0.7706], ["Sn", 0.209, 0.3347, 0.667], ["O", 0.477, 0.4293, 0.7608], ["O", 0.7021, 0.0077, 0.9546], ["O", 0.9783, 0.4996, 0.7065], ["O", 0.9719, 0.7616, 0.8725], ["O", 0.1352, 0.2256, 0.8928], ["Sn", 0.2515, 0.0788, 0.894], ["O", 0.3766, 0.3859, 0.6494], ["O", 0.8916, 0.2312, 0.71], ["O", 0.0259, 0.1024, 0.8204], ["Sn", 0.4029, 0.5049, 0.5995], ["O", 0.006, 0.9435, 0.5743], ["O", 0.125, 0.1202, 0.4411], ["O", 0.9869, 0.3138, 0.9597], ["O", 0.75, 0.8611, 0.5689], ["O", 0.2747, 0.9305, 0.642], ["O", 0.489, 0.7736, 0.5529], ["O", 0.2655, 0.8731, 0.5498], ["Sn", 0.8336, 0.054, 0.6862], ["O", 0.8087, 0.9034, 0.8268], ["O", 0.1276, 0.8369, 0.7127], ["Zn", 0.9858, 0.4941, 0.9438], ["Sn", 0.9864, 0.9398, 0.8487], ["Zn", 0.4874, 0.0498, 0.7228], ["Sn", 0.7284, 0.9688, 0.7744], ["Sn", 0.8158, 0.4118, 0.7045], ["O", 0.484, 0.2329, 0.5102], ["O", 0.022, 0.6805, 0.9603], ["O", 0.2325, 0.7795, 0.4757], ["O", 0.8903, 0.0345, 0.8938], ["O", 0.7879, 0.8944, 0.652], ["O", 0.7355, 0.2784, 0.4815], ["O", 0.0421, 0.7379, 0.6326], ["O", 0.1304, 0.1142, 0.7423], ["Zn", 0.7398, 0.2049, 0.8498], ["Sn", 0.097, 0.4915, 0.7543], ["O", 0.1061, 0.8675, 0.804], ["O", 0.0373, 0.4788, 0.8842], ["O", 0.2219, 0.7055, 0.8829], ["O", 0.8792, 0.8681, 0.9858], ["O", 0.4825, 0.7129, 0.7085], ["Zn", 0.4806, 0.599, 0.7568], ["Sn", 0.651, 0.9876, 0.6042], ["O", 0.5664, 0.2842, 0.9482], ["O", 0.5484, 0.957, 0.7941], ["O", 0.2991, 0.0077, 0.9506], ["O", 0.2568, 0.2682, 0.8157], ["O", 0.4877, 0.4908, 0.5438], ["O", 0.3469, 0.7253, 0.7815], ["Sn", 0.3785, 0.8305, 0.6017], ["Sn", 0.903, 0.7999, 0.603], ["Sn", 0.096, 0.8529, 0.527], ["O", 0.2698, 0.4029, 0.5642], ["O", 0.5453, 0.265, 0.5928], ["Sn", 0.3595, 0.6186, 0.9097], ["O", 0.3336, 0.957, 0.7251], ["O", 0.7803, 0.7405, 0.4783], ["O", 0.9029, 0.9929, 0.7454], ["O", 0.9783, 0.7205, 0.5431], ["Sn", 0.4786, 0.1107, 0.8306], ["O", 0.0115, 0.9368, 0.4786], ["Sn", 0.7307, 0.9449, 0.8957], ["Sn", 0.3743, 0.3778, 0.5112], ["Zn", 0.081, 0.6102, 0.6671], ["O", 0.617, 0.1101, 0.4397], ["Sn", 0.6642, 0.7513, 0.6798], ["O", 0.6293, 0.0648, 0.8657], ["Sn", 0.6172, 0.3111, 0.771], ["Zn", 0.8926, 0.6044, 0.5078], ["O", 0.4386, 0.7292, 0.9536], ["O", 0.5531, 0.8528, 0.6381], ["Sn", 0.3032, 0.7697, 0.7212], ["O", 0.4733, 0.1795, 0.7678], ["O", 0.1244, 0.1313, 0.9874], ["O", 0.1116, 0.6187, 0.435], ["O", 0.1222, 0.949, 0.8933]]}, "structure_after_r2scan": {"lattice_angstrom": [[10.88, 0.0, 0.0], [0.0, 10.88, 0.0], [0.0, 0.0, 31.674]], "sites_fractional": [["Si", 0.0291, 0.0121, 0.4362], ["Si", 0.2154, 0.2401, 0.4317], ["Si", 0.0043, 0.5164, 0.4282], ["Si", 0.2086, 0.7276, 0.4266], ["Si", 0.4986, 0.0229, 0.4275], ["Si", 0.706, 0.2306, 0.437], ["Si", 0.5081, 0.5182, 0.4254], ["Si", 0.6605, 0.7461, 0.4504], ["Si", 0.1123, 0.3746, 0.3848], ["Si", 0.362, 0.1356, 0.3861], ["Si", 0.1166, 0.8784, 0.3855], ["Si", 0.3666, 0.6303, 0.3864], ["Si", 0.6168, 0.368, 0.3874], ["Si", 0.8687, 0.1231, 0.3979], ["Si", 0.6175, 0.8727, 0.3897], ["Si", 0.8737, 0.6172, 0.3816], ["Si", 0.9887, 0.2414, 0.346], ["Si", 0.2481, 0.999, 0.3436], ["Si", 0.9955, 0.7508, 0.3427], ["Si", 0.2467, 0.498, 0.344], ["Si", 0.4956, 0.2486, 0.3429], ["Si", 0.7525, 0.9996, 0.3482], ["Si", 0.4969, 0.7499, 0.3441], ["Si", 0.7427, 0.4931, 0.3438], ["Si", 0.125, 0.125, 0.3005], ["Si", 0.375, 0.375, 0.3005], ["Si", 0.125, 0.625, 0.3005], ["Si", 0.375, 0.875, 0.3005], ["Si", 0.625, 0.125, 0.3005], ["Si", 0.875, 0.375, 0.3005], ["Si", 0.625, 0.625, 0.3005], ["Si", 0.875, 0.875, 0.3005], ["Si", 0.0, 0.0, 0.2576], ["Si", 0.25, 0.25, 0.2576], ["Si", 0.0, 0.5, 0.2576], ["Si", 0.25, 0.75, 0.2576], ["Si", 0.5, 0.0, 0.2576], ["Si", 0.75, 0.25, 0.2576], ["Si", 0.5, 0.5, 0.2576], ["Si", 0.75, 0.75, 0.2576], ["Si", 0.125, 0.375, 0.2147], ["Si", 0.375, 0.125, 0.2147], ["Si", 0.125, 0.875, 0.2147], ["Si", 0.375, 0.625, 0.2147], ["Si", 0.625, 0.375, 0.2147], ["Si", 0.875, 0.125, 0.2147], ["Si", 0.625, 0.875, 0.2147], ["Si", 0.875, 0.625, 0.2147], ["Si", 0.0, 0.25, 0.1717], ["Si", 0.25, 0.0, 0.1717], ["Si", 0.0, 0.75, 0.1717], ["Si", 0.25, 0.5, 0.1717], ["Si", 0.5, 0.25, 0.1717], ["Si", 0.75, 0.0, 0.1717], ["Si", 0.5, 0.75, 0.1717], ["Si", 0.75, 0.5, 0.1717], ["Si", 0.125, 0.125, 0.1288], ["Si", 0.375, 0.375, 0.1288], ["Si", 0.125, 0.625, 0.1288], ["Si", 0.375, 0.875, 0.1288], ["Si", 0.625, 0.125, 0.1288], ["Si", 0.875, 0.375, 0.1288], ["Si", 0.625, 0.625, 0.1288], ["Si", 0.875, 0.875, 0.1288], ["Si", 0.0045, 0.9976, 0.0836], ["Si", 0.2581, 0.2487, 0.0852], ["Si", 0.0043, 0.4979, 0.0864], ["Si", 0.2511, 0.7509, 0.0846], ["Si", 0.5019, 0.9999, 0.0834], ["Si", 0.7552, 0.2451, 0.0846], ["Si", 0.5055, 0.496, 0.0876], ["Si", 0.746, 0.7532, 0.0869], ["Si", 0.1367, 0.3807, 0.0434], ["Si", 0.3912, 0.1354, 0.0388], ["Si", 0.1368, 0.8781, 0.0378], ["Si", 0.3831, 0.6223, 0.0461], ["Si", 0.6375, 0.3806, 0.0439], ["Si", 0.8798, 0.1232, 0.039], ["Si", 0.6243, 0.8713, 0.0397], ["Si", 0.8808, 0.6322, 0.048], ["Si", 0.0331, 0.2388, 0.002], ["Si", 0.2441, 0.0356, 0.9967], ["Si", 0.9843, 0.7614, 0.0018], ["Si", 0.2856, 0.4856, 0.0007], ["Si", 0.5031, 0.2881, 0.9959], ["Si", 0.7767, 0.9671, 0.9982], ["Si", 0.5203, 0.7156, 0.9991], ["Si", 0.7455, 0.5303, 0.0043], ["O", 0.5953, 0.2775, 0.832], ["O", 0.7796, 0.4246, 0.7664], ["O", 0.3848, 0.3788, 0.9872], ["Sn", 0.197, 0.3811, 0.8601], ["Sn", 0.6342, 0.2688, 0.5397], ["O", 0.946, 0.4736, 0.4718], ["O", 0.3498, 0.6578, 0.6296], ["O", 0.7592, 0.5773, 0.5458], ["O", 0.246, 0.3076, 0.4756], ["Zn", 0.4031, 0.0836, 0.628], ["O", 0.1438, 0.4546, 0.6366], ["O", 0.5581, 0.7772, 0.4897], ["O", 0.6693, 0.0848, 0.5404], ["O", 0.414, 0.1804, 0.8823], ["O", 0.7416, 0.793, 0.743], ["O", 0.4515, 0.1633, 0.6818], ["O", 0.8346, 0.2897, 0.8905], ["Sn", 0.5527, 0.2996, 0.6581], ["Sn", 0.989, 0.1674, 0.7663], ["O", 0.5951, 0.4714, 0.632], ["Zn", 0.4936, 0.3376, 0.8936], ["Zn", 0.0239, 0.8183, 0.7526], ["O", 0.8618, 0.4019, 0.6428], ["O", 0.8113, 0.5684, 0.837], ["O", 0.69, 0.0243, 0.7158], ["O", 0.7507, 0.5834, 0.7065], ["Sn", 0.7575, 0.5008, 0.6037], ["O", 0.6033, 0.4837, 0.9006], ["Zn", 0.4982, 0.0456, 0.52], ["Sn", 0.99, 0.6012, 0.8411], ["Zn", 0.2399, 0.7236, 0.8229], ["Zn", 0.9763, 0.202, 0.9077], ["O", 0.4756, 0.9756, 0.5775], ["Zn", 0.0816, 0.0842, 0.6047], ["O", 0.7829, 0.1588, 0.7872], ["Zn", 0.2168, 0.0166, 0.7915], ["Zn", 0.1146, 0.7735, 0.9176], ["O", 0.6339, 0.6211, 0.9894], ["O", 0.1545, 0.5452, 0.8127], ["O", 0.4276, 0.9772, 0.4703], ["O", 0.721, 0.7641, 0.9008], ["O", 0.956, 0.6655, 0.7789], ["O", 0.7593, 0.6742, 0.6235], ["Zn", 0.4994, 0.7951, 0.8135], ["Zn", 0.3865, 0.8158, 0.4982], ["Sn", 0.672, 0.7352, 0.5402], ["O", 0.4375, 0.4898, 0.4689], ["Sn", 0.6559, 0.6259, 0.8674], ["O", 0.6169, 0.6439, 0.8005], ["O", 0.6269, 0.6078, 0.4352], ["O", 0.0326, 0.0217, 0.6612], ["O", 0.817, 0.4842, 0.962], ["Sn", 0.1972, 0.9948, 0.6893], ["O", 0.2494, 0.5528, 0.9567], ["O", 0.7994, 0.0993, 0.6285], ["Sn", 0.0833, 0.4431, 0.5754], ["Zn", 0.3657, 0.2986, 0.7631], ["O", 0.3521, 0.4514, 0.8841], ["O", 0.6795, 0.3011, 0.7032], ["O", 0.7719, 0.3393, 0.5715], ["Zn", 0.8827, 0.2468, 0.6074], ["Zn", 0.7242, 0.3647, 0.9285], ["O", 0.4847, 0.6986, 0.8663], ["O", 0.0518, 0.2525, 0.5907], ["O", 0.2285, 0.59, 0.7186], ["O", 0.231, 0.1458, 0.6432], ["O", 0.0208, 0.3396, 0.7843], ["O", 0.2331, 0.3351, 0.7226], ["O", 0.3387, 0.0042, 0.8352], ["Sn", 0.7784, 0.6202, 0.7699], ["Sn", 0.2297, 0.318, 0.6614], ["O", 0.5001, 0.4129, 0.7529], ["O", 0.7129, 0.0046, 0.954], ["O", 0.0027, 0.494, 0.7119], ["O", 0.9877, 0.7561, 0.8723], ["O", 0.1524, 0.2229, 0.8916], ["Sn", 0.2664, 0.0742, 0.8938], ["O", 0.39, 0.3778, 0.6397], ["O", 0.9153, 0.2173, 0.7088], ["O", 0.0516, 0.0889, 0.8187], ["Sn", 0.4324, 0.5216, 0.5983], ["O", 0.0384, 0.9319, 0.5779], ["O", 0.1274, 0.1242, 0.4431], ["O", 0.9983, 0.3117, 0.959], ["O", 0.7624, 0.8679, 0.5712], ["O", 0.3072, 0.9279, 0.641], ["O", 0.5115, 0.6952, 0.5695], ["O", 0.2842, 0.8337, 0.5496], ["Sn", 0.8609, 0.0374, 0.6854], ["O", 0.8263, 0.9005, 0.8267], ["O", 0.1505, 0.8197, 0.7078], ["Zn", 0.994, 0.4933, 0.9453], ["Sn", 0.0043, 0.9311, 0.848], ["Zn", 0.5067, 0.0375, 0.7226], ["Sn", 0.7461, 0.9618, 0.7739], ["Sn", 0.8438, 0.4027, 0.7054], ["O", 0.4641, 0.2197, 0.5179], ["O", 0.0295, 0.68, 0.9609], ["O", 0.2285, 0.7818, 0.4746], ["O", 0.9092, 0.0282, 0.8933], ["O", 0.838, 0.8625, 0.6614], ["O", 0.7129, 0.2963, 0.4825], ["O", 0.0332, 0.6748, 0.6245], ["O", 0.1558, 0.096, 0.741], ["Zn", 0.7581, 0.2, 0.8495], ["Sn", 0.1312, 0.4601, 0.7554], ["O", 0.1266, 0.854, 0.8027], ["O", 0.0505, 0.478, 0.8847], ["O", 0.2374, 0.7003, 0.8821], ["O", 0.8845, 0.8657, 0.9859], ["O", 0.5062, 0.7002, 0.7071], ["Zn", 0.499, 0.5838, 0.7562], ["Sn", 0.6586, 0.0091, 0.5995], ["O", 0.5733, 0.2781, 0.9506], ["O", 0.568, 0.9477, 0.7951], ["O", 0.3091, 0.011, 0.9512], ["O", 0.263, 0.3024, 0.8103], ["O", 0.5228, 0.4288, 0.551], ["O", 0.369, 0.7131, 0.7805], ["Sn", 0.3986, 0.8169, 0.6025], ["Sn", 0.9192, 0.797, 0.6048], ["Sn", 0.1079, 0.8455, 0.5257], ["O", 0.2826, 0.4586, 0.5593], ["O", 0.5684, 0.1904, 0.6071], ["Sn", 0.373, 0.6196, 0.9119], ["O", 0.355, 0.9395, 0.7251], ["O", 0.7778, 0.7417, 0.4827], ["O", 0.9238, 0.9806, 0.7453], ["O", 0.9825, 0.722, 0.5413], ["Sn", 0.4998, 0.1029, 0.8312], ["O", 0.018, 0.944, 0.4818], ["Sn", 0.7492, 0.9394, 0.8966], ["Sn", 0.3755, 0.3776, 0.5118], ["Zn", 0.1021, 0.6055, 0.6722], ["O", 0.608, 0.1154, 0.443], ["Sn", 0.6856, 0.7521, 0.6801], ["O", 0.6463, 0.0598, 0.867], ["Sn", 0.6398, 0.2985, 0.7696], ["Zn", 0.8989, 0.6049, 0.5056], ["O", 0.4486, 0.7336, 0.9545], ["O", 0.5825, 0.8745, 0.6414], ["Sn", 0.3272, 0.7522, 0.7194], ["O", 0.4931, 0.1666, 0.7687], ["O", 0.1287, 0.1295, 0.987], ["O", 0.1127, 0.6169, 0.4367], ["O", 0.1403, 0.9416, 0.8923]]}, "definitions": "The barrier for holes is the channel's valence edge less the insulator's, and that for electrons is the insulator's conduction edge less the channel's. By our own rule, the glass's valence edge passes over one filled level for every 20 anions, which in oxides usually puts it 0.2 to 0.7 eV under the highest, and with nitrogen can put it further. Its conduction edge passes over up to as many empty levels that are spread over fewer than ten atoms.", "notes_on_the_results": {"why_null": "Most of this design's stacks have no gap, so charge can cross their interfaces and pin the line-up. The mean barriers are left null, as are those of each stack with no gap."}, "run_times": ["r²SCAN and HSE06 on the channel's crystal in our DFT code (8 atoms): 26 s on 16 vCPUs (Intel Xeon).", "melt, quench and vibrations of the glass with PET-MAD, 6 runs (117 atoms): 1,052 to 2,542 s each on 4 vCPUs (AMD EPYC, Intel Xeon).", "r²SCAN relaxation of the glass in our DFT code, 6 runs (117 atoms): 129 to 874 s each on 16 vCPUs (AMD EPYC, Intel Xeon).", "levels of the glass in our DFT code, once with HSE06 and twice with dielectric-dependent PBE0, 6 runs (117 atoms): 450 to 841 s each on 16 vCPUs (AMD EPYC, Intel Xeon).", "melt and quench of the insulator on the channel with PET-MAD, 10 runs (234 atoms): 573 to 1,590 s each on 16 vCPUs (AMD EPYC, Intel Xeon).", "r²SCAN relaxation of the stack in our DFT code, 10 runs (234 atoms): 119 to 229 s each on 16 vCPUs (AMD EPYC, Intel Xeon)."]}